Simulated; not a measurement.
{"formula": "Mg2In9Ga", "space_group": "P4/mmm", "property": "plasma frequency and Fermi velocity", "method": {"name": "r²SCAN", "program": "The DFT code and BoltzTraP2 26.3.1", "known_error": "In our tests on 28 metals, its plasma frequencies missed the measured ones by 13% in the median and were mostly too high, most of all in the magnets Fe and FeSn, at 1.7 and 2.6 times the measured."}, "notes": ["BoltzTraP2 interpolated the bands from 3087 irreducible k-points. The sums over the Fermi surface are at 300 K, without spin–orbit coupling. The plasma frequency is Drude's, unscreened. All electrons are taken to have one mean free path λ, which isn't calculated. Correlations that make electrons heavier are left out."], "structure": {"cell": {"a": 4.55, "c": 14.085}, "sites": [["Mg", "2g", 0, 0, 0.3338], ["In", "1c", 0.5, 0.5, 0], ["In", "2e", 0, 0.5, 0.5], ["In", "2h", 0.5, 0.5, 0.3341], ["In", "4i", 0, 0.5, 0.1669], ["Ga", "1a", 0, 0, 0]], "relaxed_in": "r²SCAN", "starting_structure": "a calculated one from the Alexandria database"}, "values": {"plasma_frequency_eV": 7.69, "rms_fermi_velocity_1e5_m_per_s": 11.7, "resistivity_times_mean_free_path_1e-16_ohm_m2": 10.3, "lowest_plasma_frequency_eV": 7.34, "highest_plasma_frequency_eV": 7.86, "resistivity_times_mean_free_path_along_best_axis_1e-16_ohm_m2": 9.89, "resistivity_times_mean_free_path_along_worst_axis_1e-16_ohm_m2": 11.1}, "ground_state": {"method": "r²SCAN", "program": "dft", "energy_above_hull_meV_per_atom": 48, "magnetic_order": "none"}, "notes_on_the_results": {"notes": ["The plasma frequency is 7.86 eV in the ab plane and 7.34 along c, with a root mean square of 7.69. On their own k-mesh, these sums have 0.40 states per eV and atom at the Fermi level.", "The resistivity times λ is 9.89 × 10⁻¹⁶ Ω m² in the ab plane and 11.1 along c, with a harmonic mean of 10.3."]}, "run_times": {"this_property": ["r²SCAN single point with band energies (12 atoms, 144 k-points, bands at 40 k-points): 22 s on 4 vCPUs (AMD EPYC).", "r²SCAN single point with band energies, 11 runs (12 atoms, 144 k-points): from 9 s (bands at 84 k-points) to 67 s (bands at 1,543 k-points) on 16 vCPUs (AMD EPYC), summing to 6.1 min.", "BoltzTraP2, band interpolation and Boltzmann transport, 6 runs (12 atoms): from 19 s (10 bands, 84 irreducible k-points) to 2.0 min (11 bands, 3,087 irreducible k-points) on 4 vCPUs (AMD EPYC), summing to 4.1 min.", "Together these used 1.9 vCPU-hours."]}}